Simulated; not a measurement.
{"conductor": "Mo (bcc)", "boundary": "Σ19 (116)[1-10] symmetric tilt boundary", "disorientation_deg": 26.5, "guest": "N", "series": ["The resistance that guests add to the Σ19 (116)[1-10] symmetric tilt boundary of Mo (bcc)", "The resistance that N adds to conductors' grain boundaries"], "method": "Landauer transmission at zero bias between two semi-infinite perfect crystals, from plane-wave PAW DFT in our DFT code, in r²SCAN, PBEsol and LAK (the meta-GGA of Lebeda, Aschebrock and Kümmel), all on one structure. The junction's potential comes from a slab of 98 atoms, with about 15 Å or more of each crystal, k-points that span 38 Å or more, a Gaussian smearing of 0.1 eV and no search for lower electronic states. Each crystal's potential comes from a bulk run of its own. The plane waves fade out smoothly around 510 eV in r²SCAN, 480 eV in PBEsol and 570 eV in LAK. The conductance per area, G, is averaged over the electrons' energies at 300 K, with the atoms at rest, and is summed over 886 inequivalent k-points in r²SCAN, which the program refined. With G₁ and G₂ the perfect crystals' ballistic conductances, the specific resistance is 1/G − (1/G₁ + 1/G₂)/2, a formula that takes the arriving electrons' directions to be randomised. 1 fΩ m² is 10⁻¹⁵ Ω m². Those sizes and methods are of the cell with 3.27 guests per nm². The clean boundary has the same cutoffs, in its own repeat.", "structure_found_by": "The clean boundary is flat, ordered and at 0 K. 2,052 trials on interatomic potentials, ranked by the learned potential PET-MAD, proposed its forms. r²SCAN relaxed the best in a periodic bicrystal, whose boundaries are about 14 Å apart, and this is the lowest that ended soundly, or the simplest that ties with it. It was then set between two perfect crystals at r²SCAN's lattice, which were held at the offset of that bicrystal's grains, and r²SCAN relaxed the 20 Å between them again, in a slab with about 7 Å or more of each. At 1.63 guests per nm², a learned potential proposed the guest's sites, r²SCAN relaxed 7 of them, and the lowest sound one was taken. Each denser cell starts from that site in a smaller repeat, with no new search, so it needn't be the lowest form at its coverage, and whether it would form wasn't calculated. Every cell was relaxed as a bicrystal with guests at one of its two boundaries, whose grains could part and slide, and then between perfect crystals as the clean one was. The guests are an ordered array, and not a random one. The dilute guest had no moment over 0.1 μB, so no cell has spin.", "tests": "On 15 ordered grain boundaries in 11 conductors, 25 Å of each crystal in the slab changed the resistance by at most 0.5%. Relaxing a region about 10 Å thicker around each of those boundaries changed its resistance by at most 2%. As a second code, SIESTA with TBtrans repeated 200 of our smaller ordered boundaries in PBEsol, on the same structures and by the same formula. Of those, 95 had a guest, and 183 were drawn at random. It gave no result on 2 more. Our DFT code's whole resistance differed from SIESTA's by a median 1.3%, and by at most 20%. In seven null tests, in which the guest was the host's own atom in a shaken supercell, the resistance came within 1.5% of the clean boundary's, and our margin for a real change is twice that. Without the refined run, what the guests add in the main method moved by a median 0.2% of the clean boundary's resistance, and by at most 3%, in 51 cells of 19 cases. A null test at copper's coherent twin was then 3.6% off, so without that run the margin is 7% at a boundary that reflects under a tenth.", "lab_check": "We found no usable measurement of what a known amount of an impurity adds to a boundary's resistance. On elemental metals' clean boundaries this method missed its lab check, as in earlier studies, since real polycrystals resisted up to several times as much.", "the_dilute_site": {"about": "In r²SCAN, PBEsol and RPBE, on r²SCAN's structures, scaled to each method's lattice, at a fixed length and at 0 K. A negative energy favours the boundary over the guest's lowest site in the bulk. In 20 tests, twice the area moved such an energy by about 0.04 eV on average (3 to 6% of the mean size), and by 0.2 eV at most. The lab check above isn't of these energies.", "sort": "an added atom", "distance_from_the_boundary's_plane_A": 0.54, "segregation_energy_eV": {"r²SCAN": -2.09, "PBEsol": -2.12, "RPBE": -1.89}}, "by_coverage": [{"guests_per_nm2": 1.63, "guests'_spacing_along_their_rows_and_between_those_A": [8.2, 7.5], "doubts": ["Some of these results are doubtful; see the notes after them."], "results": {"r²SCAN": {"specific_resistance_fOhm_m2": 0.746, "conductance_per_fOhm_m2": 0.6428, "perfect_crystal's_ballistic_conductance_per_fOhm_m2": 1.23, "percent_of_channels_reflected": 48.0, "program's_estimate_of_the_k_sum's_error_in_the_conductance_percent": 0.8}, "PBEsol": {"specific_resistance_fOhm_m2": 0.712, "conductance_per_fOhm_m2": 0.6673, "perfect_crystal's_ballistic_conductance_per_fOhm_m2": 1.27, "percent_of_channels_reflected": 47.5, "program's_estimate_of_the_k_sum's_error_in_the_conductance_percent": 0.8}, "LAK": {"specific_resistance_fOhm_m2": 0.794, "conductance_per_fOhm_m2": 0.612, "perfect_crystal's_ballistic_conductance_per_fOhm_m2": 1.19, "percent_of_channels_reflected": 48.6, "program's_estimate_of_the_k_sum's_error_in_the_conductance_percent": 0.7}}, "clean_boundary's_specific_resistance_fOhm_m2": {"r²SCAN": 0.851, "PBEsol": 0.82, "LAK": 0.897}, "added_resistance_fOhm_m2": {"r²SCAN": -0.105, "PBEsol": -0.108, "LAK": -0.103}, "added_as_percent_of_the_clean": {"r²SCAN": -12, "PBEsol": -13, "LAK": -11}, "agreement": "All 3 methods with a value have it lower the resistance, by 11% to 13%.", "in_r²SCAN": {"guest's_neighbours_within_1.25_times_its_shortest_bonds_A": {"Mo": [2.08, 2.08, 2.12, 2.18, 2.18]}, "widening_over_the_clean_boundary_A": 0.01, "grains'_slide_from_the_start_A": 0.06, "largest_change_in_a_distance_under_3.5_A_from_the_start_A": 0.1, "guest's_Bader_charge_e": -1.5}, "notes_on_the_results": {"doubts": ["In r²SCAN and PBEsol and LAK this cell or the clean one lacks the second, refined self-consistent run, so their difference is less sure."]}}, {"guests_per_nm2": 3.27, "guests'_spacing_along_their_rows_and_between_those_A": [4.5, 6.9], "doubts": ["Some of these results are doubtful; see the notes after them."], "results": {"r²SCAN": {"specific_resistance_fOhm_m2": 0.984, "conductance_per_fOhm_m2": 0.5586, "perfect_crystal's_ballistic_conductance_per_fOhm_m2": 1.24, "percent_of_channels_reflected": 54.9, "program's_estimate_of_the_k_sum's_error_in_the_conductance_percent": 0.8}, "PBEsol": {"specific_resistance_fOhm_m2": 0.945, "conductance_per_fOhm_m2": 0.578, "perfect_crystal's_ballistic_conductance_per_fOhm_m2": 1.27, "percent_of_channels_reflected": 54.6, "program's_estimate_of_the_k_sum's_error_in_the_conductance_percent": 0.8}, "LAK": {"specific_resistance_fOhm_m2": 1.04, "conductance_per_fOhm_m2": 0.5335, "perfect_crystal's_ballistic_conductance_per_fOhm_m2": 1.19, "percent_of_channels_reflected": 55.3, "program's_estimate_of_the_k_sum's_error_in_the_conductance_percent": 0.8}}, "clean_boundary's_specific_resistance_fOhm_m2": {"r²SCAN": 0.851, "PBEsol": 0.82, "LAK": 0.897}, "added_resistance_fOhm_m2": {"r²SCAN": 0.133, "PBEsol": 0.125, "LAK": 0.14}, "added_as_percent_of_the_clean": {"r²SCAN": 16, "PBEsol": 15, "LAK": 16}, "agreement": "All 3 methods with a value have it raise the resistance, by 15% to 16%.", "in_r²SCAN": {"guest's_neighbours_within_1.25_times_its_shortest_bonds_A": {"Mo": [2.14, 2.15, 2.18, 2.23, 2.23, 2.35]}, "widening_over_the_clean_boundary_A": 0.02, "grains'_slide_from_the_start_A": 0.02, "largest_change_in_a_distance_under_3.5_A_from_the_start_A": 0.6, "guest's_Bader_charge_e": -1.52}, "notes_on_the_results": {"doubts": ["In r²SCAN and PBEsol and LAK this cell or the clean one lacks the second, refined self-consistent run, so their difference is less sure.", "An atom moved by 0.4 Å in the last relaxation, so this form differs from the bicrystal's."]}}], "the_boundary": {"about": "In r²SCAN, for the clean boundary in the periodic bicrystal. A bond joins atoms within 3.8 Å. An atom is disturbed if its neighbours lie, as a root mean square, over a tenth of the shortest bond from their places in either grain.", "lattice_constants_A": [3.151, 3.151, 3.151], "energy_J_m2": 2.155, "excess_volume_A3_per_A2": 0.3, "repeat's_area_A2": 30.6, "the_boundary's_plane_is": "no mirror or glide plane", "disturbed_atoms_per_nm2": 32.7, "net_bonds_missing_per_nm2": 13.1, "shortest_distances_A": {"bicrystal": {"Mo–Mo": 2.55}, "bulk": {"Mo–Mo": 2.73}}}, "structure_at_3.27_guests_per_nm2": {"guest's_place_among_the_atoms_between_counted_from_0": 21, "repeat_in_the_plane_A": [[4.4559, 0.0, 0.0], [0.0, 6.867, 0.0]], "lower_crystal": {"fills_the_heights_below_A": 3.992, "vectors_A": [[-4.4559, 0.0, 0.0], [0.0, -6.867, 0.0], [2.2279, 2.1685, 0.5111]], "atoms_A": [["Mo", 3.342, 3.55, 6.803]]}, "atoms_between_A": [["Mo", 1.115, 6.435, 4.248], ["Mo", 3.342, 1.737, 4.755], ["Mo", 1.115, 3.899, 5.272], ["Mo", 3.342, 6.069, 5.783], ["Mo", 1.115, 1.363, 6.294], ["Mo", 3.342, 3.527, 6.804], ["Mo", 1.115, 5.694, 7.31], ["Mo", 3.342, 0.984, 7.831], ["Mo", 1.114, 3.149, 8.347], ["Mo", 3.342, 5.322, 8.839], ["Mo", 1.114, 0.617, 9.363], ["Mo", 3.342, 2.782, 9.877], ["Mo", 1.114, 4.99, 10.322], ["Mo", 3.342, 0.259, 10.916], ["Mo", 1.114, 2.373, 11.43], ["Mo", 3.342, 4.651, 11.829], ["Mo", 1.114, 6.764, 12.557], ["Mo", 3.342, 1.96, 12.952], ["Mo", 1.114, 4.184, 13.182], ["Mo", 3.343, 6.571, 14.895], ["Mo", 3.342, 3.913, 14.576], ["N", 1.114, 6.551, 14.732], ["Mo", 1.115, 1.824, 14.705], ["Mo", 1.115, 4.516, 15.901], ["Mo", 3.343, 2.181, 16.362], ["Mo", 1.115, 0.119, 16.836], ["Mo", 3.343, 4.829, 17.405], ["Mo", 1.115, 2.61, 17.848], ["Mo", 3.343, 0.439, 18.358], ["Mo", 1.115, 5.14, 18.897], ["Mo", 3.343, 2.964, 19.4], ["Mo", 1.115, 0.79, 19.907], ["Mo", 3.343, 5.486, 20.425], ["Mo", 1.115, 3.313, 20.932], ["Mo", 3.343, 1.141, 21.439], ["Mo", 1.115, 5.834, 21.958], ["Mo", 3.343, 3.662, 22.468], ["Mo", 1.115, 1.495, 22.979], ["Mo", 3.343, 6.191, 23.495], ["Mo", 1.115, 4.013, 24.003]], "upper_crystal": {"fills_the_heights_above_A": 24.259, "vectors_A": [[4.4559, 0.0, 0.0], [0.0, 6.867, 0.0], [-2.2279, -2.1685, 0.5111]], "atoms_A": [["Mo", 1.115, 3.284, 20.937]]}}, "run_times": ["r²SCAN relaxation between two leads, in our DFT code (67 atoms): 13 s on one H200.", "r²SCAN relaxation of a bicrystal and its third vector, in our DFT code, 2 runs (108 to 109 atoms): 109 to 451 s each on 32 vCPUs (AMD EPYC, AMD EPYC 9755).", "r²SCAN relaxation between two leads, in our DFT code, 2 runs (68 to 135 atoms): 682 to 1,731 s each on 32 vCPUs (AMD EPYC 9755, Intel Xeon).", "r²SCAN transmission in our DFT code (195 atoms): 304 s on one H100.", "PBEsol transmission in our DFT code (195 atoms): 248 s on one H100.", "LAK transmission in our DFT code (195 atoms): 398 s on one H100.", "r²SCAN transmission in our DFT code, 2 runs (97 to 98 atoms): 1,066 to 1,618 s each on 32 vCPUs (AMD EPYC, AMD EPYC 9755).", "PBEsol transmission in our DFT code, 2 runs (97 to 98 atoms): 594 to 1,088 s each on 32 vCPUs (AMD EPYC).", "LAK transmission in our DFT code, 2 runs (97 to 98 atoms): 2,414 to 3,599 s each on 32 vCPUs (Intel Xeon).", "r²SCAN relaxation of a bicrystal and its third vector, in our DFT code, 2 runs (54 to 55 atoms): 112 to 205 s each on 16 vCPUs (Intel Xeon, Intel Xeon 6975P-C)."]}